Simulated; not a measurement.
{"formula": "Y3RuIn", "space_group": "Fmmm", "property": "orbital make-up of the electronic states", "method": {"name": "r²SCAN, with Löwdin's projections of the states", "program": "our DFT code", "known_error": "In our tests on 61 crystals, our DFT code and VASP agreed within 0.05 eV on a centre and 1 point on a share nine times in ten, but another choice of orbitals often changes a share by 10 to 60% of itself, and typically moves a centre by 0.1 eV, or by 0.3 for an early metal's d and 0.7 for a metal's p."}, "notes": ["Our DFT code projects the states on free atoms' orbitals, made orthogonal by Löwdin's method, and our own script averages over energy, so counts and shares are approximate.", "A shell's centre is the mean energy of the middle 80% of its filled states, over all its element's atoms, and its marks are the means around their 10% and 90% points. Its count includes its share of the bonds, so a formally empty shell has one too.", "Energies are from the Fermi level, and states are counted down to −12 eV, or −17 for Y 4d, In 5s and In 5p. A shell may have gaps between its marks, so its centre is a mean and needn't be a level. Weight in a distant band can pull a mark far out, and the centre too.", "Densities of states are of both spins, and are converged to about 5%, except beside narrow peaks and in dips. Those at the Fermi level are averaged over about 0.1 eV, so beside a steep edge they take in its tail.", "The rest of the states lies in shells that aren't named, such as most elements' outer s, or in no orbital, as between the atoms. Most metals' empty p shells aren't projected on, so their neighbours' counts and shares take in part of that weight.", "The d shell of Y is wide enough to take in part of the neighbours' states, so its weight in the filled states and at the Fermi level can be too high.", "These states are calculated without spin–orbit coupling, which would split In 5p."], "values": {"filled_shells": {"Y 4d": {"electrons_per_atom": 2.0, "centre_eV": -1.77, "lower_mark_eV": -3.6, "upper_mark_eV": -0.3}, "Ru 4d": {"electrons_per_atom": 7.5, "centre_eV": -1.98, "lower_mark_eV": -2.8, "upper_mark_eV": -1.0}, "In 5s": {"electrons_per_atom": 1.2, "centre_eV": -5.83, "lower_mark_eV": -7.2, "upper_mark_eV": -2.8}, "In 5p": {"electrons_per_atom": 2.5, "centre_eV": -2.02, "lower_mark_eV": -4.8, "upper_mark_eV": -0.5}}, "states_at_the_fermi_level_per_eV_per_atom": 0.49, "mean_states_per_eV_per_atom_in_ranges_from_the_fermi_level": {"−1.5 to 0 eV": 0.76, "−0.3 to 0 eV": 0.63, "0 to 0.3 eV": 0.6, "0 to 1.5 eV": 0.84}, "shares_at_the_fermi_level_percent": {"Y 4d": 66, "In 5p": 12, "Ru 4d": 9, "In 5s": 1, "the rest": 13}, "states_at_the_fermi_level_per_eV_per_atom_of_its_element": {"Y 4d": 0.54, "Ru 4d": 0.21, "In 5s": 0.023, "In 5p": 0.29}}, "structure": {"cell": {"a": 6.595, "b": 9.606, "c": 16.129}, "sites": [["Y", "8i", 0, 0, 0.2001], ["Y", "16m", 0, 0.192, 0.389], ["Ru", "8f", 0.25, 0.25, 0.25], ["In", "8g", 0.2072, 0, 0]], "relaxed_in": "r²SCAN", "starting_structure": "a calculated one from the Alexandria database"}, "ground_state": {"method": "r²SCAN", "program": "our DFT code", "energy_above_hull_meV_per_atom": 26, "magnetic_order": "none"}, "notes_on_the_results": {"notes": ["Within 1.5 eV of the Fermi level the density of states, per eV and atom and averaged over about 0.1 eV, is highest (1.15) at −1.30 eV. Within 1.5 eV of the Fermi level it is lowest (0.49) at the Fermi level."]}, "run_times": {"this_property": ["Our DFT code, r²SCAN single point with density of states (10 atoms, 7×7×7 k-mesh, 13×13×13 k-mesh for the density of states): 42 s on 16 vCPUs (AMD EPYC)."]}}